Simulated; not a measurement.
{"formula": "PtGeTe", "space_group": "P2_13", "property": "lattice thermal conductivity", "of": {"temperature_K": 300}, "method": {"name": "the phonons' Boltzmann equation with three-phonon, four-phonon and isotope scattering, and wave-like tunnelling between branches, on forces from r²SCAN", "program": "The DFT code, phono3py 4.13 and FourPhonon 1.3, with our own scripts for the force constants", "known_error": "In our test of r²SCAN near 300 K on 44 crystals that are bonded in three dimensions, it lay typically 13% above single crystals' measured values and 50% above polycrystals', and one in ten was off by a factor of 2."}, "notes": ["The conductivity is a mean over directions, for the perfect lattice as it is at 0 K, whether or not that survives to this temperature.", "The force constants were fitted to the forces in 90 randomly displaced supercells, with Born charges found by perturbation theory with r²SCAN.", "The strongest bonds set the cubic forces' share, which says little of a loosely held atom.", "The carriers' medians are weighted by the heat that each mode carries, and that of the free path needn't be the product of the other two. These medians follow whichever modes still carry the heat, so more scattering can raise them.", "Branches are counted from the lowest at each wavevector.", "The phonons' mesh has 729 wavevectors, and a listed mode's share of the heat is that of all its equivalent wavevectors together. The modes nearest Γ also stand for the longer waves that the mesh misses, so their shares, and those of the lowest frequencies, depend on the mesh.", "The grains' walls are taken to scatter every phonon.", "The crystal is taken as perfectly ordered, and any mixing of its elements on one kind of site, as in a solid solution, would usually lower the conductivity, and greatly if their masses differ widely.", "Wavevectors q are in the reciprocal axes of the conventional cell.", "The values leave out spin–orbit coupling."], "caution": "The crystal's structure or ground state is in some doubt; see the notes after the results.", "structure": {"cell": {"a": 6.296}, "sites": [["Pt", "4a", 0.0145, 0.0145, 0.0145], ["Ge", "4a", 0.6214, 0.6214, 0.6214], ["Te", "4a", 0.3768, 0.3768, 0.3768]], "relaxed_in": "r²SCAN", "starting_structure": "a calculated one from the Materials Project"}, "values": {"conductivity_W_per_m_K": 15, "isotopically_pure_conductivity_W_per_m_K": 15, "conductivity_in_100_nm_grains_W_per_m_K": 6.8, "frequency_below_which_heat_is_carried_in_100_nm_grains_cm-1": {"50%": 68, "90%": 118}, "percent_of_heat_by_the_lowest_three_branches_in_100_nm_grains": 65, "lattice_thermal_diffusivity_mm2_per_s": 7.7, "isochoric_heat_capacity_MJ_per_m3_K": 1.9, "heat_carriers": {"median_free_path_nm": 100, "median_speed_km_per_s": 2.4, "median_lifetime_ps": 42, "percent_of_heat_capacity_that_carries_half_the_heat": 1.5}, "frequency_below_which_heat_is_carried_cm-1": {"50%": 57, "90%": 99}, "percent_of_heat_by_frequency_cm-1": {"0 to 20": 6, "20 to 40": 29, "40 to 60": 23, "60 to 80": 23, "80 to 100": 9, "100 to 120": 4, "over 120": 5}, "percent_of_heat_by_branch": {"1": 28, "2": 26, "3": 27, "4": 4, "5": 3, "6": 1, "7 to 36": 11}, "modes_that_carry_the_most_heat": [{"branch": 3, "at": "q = (1/9, 0, 0)", "equivalent_wavevectors": 6, "frequency_cm-1": 28, "speed_km_per_s": 4.7, "lifetime_ps": 190, "percent_of_heat": 7.2}, {"branch": 3, "at": "q = (1/9, 1/9, 0)", "equivalent_wavevectors": 12, "frequency_cm-1": 37, "speed_km_per_s": 4.3, "lifetime_ps": 82, "percent_of_heat": 4.5}, {"branch": 2, "at": "q = (1/9, 1/9, 0)", "equivalent_wavevectors": 12, "frequency_cm-1": 24, "speed_km_per_s": 2.9, "lifetime_ps": 140, "percent_of_heat": 3.3}, {"branch": 3, "at": "q = (2/9, 1/9, 1/9)", "equivalent_wavevectors": 24, "frequency_cm-1": 63, "speed_km_per_s": 3.9, "lifetime_ps": 41, "percent_of_heat": 2.7}, {"branch": 2, "at": "q = (1/9, 0, 0)", "equivalent_wavevectors": 6, "frequency_cm-1": 14, "speed_km_per_s": 2.4, "lifetime_ps": 200, "percent_of_heat": 2.0}, {"branch": 1, "at": "q = (1/9, 1/9, 0)", "equivalent_wavevectors": 12, "frequency_cm-1": 20, "speed_km_per_s": 2.4, "lifetime_ps": 110, "percent_of_heat": 2.0}, {"branch": 3, "at": "q = (2/9, 0, 1/9)", "equivalent_wavevectors": 12, "frequency_cm-1": 59, "speed_km_per_s": 4.0, "lifetime_ps": 50, "percent_of_heat": 1.9}, {"branch": 2, "at": "q = (1/9, 1/9, 1/9)", "equivalent_wavevectors": 8, "frequency_cm-1": 28, "speed_km_per_s": 2.6, "lifetime_ps": 140, "percent_of_heat": 1.8}], "heat_capacity_weighted_anharmonic_linewidth_percent_of_frequency": 0.31, "cubic_forces_at_classical_thermal_displacements_percent_of_harmonic": 14, "four_phonon_percent_of_heat_carrying_phonons_scattering": 3, "tunnelling_percent_of_conductivity": 0}, "ground_state": {"method": "r²SCAN", "program": "dft", "energy_above_hull_meV_per_atom": 29, "magnetic_order": "none"}, "notes_on_the_results": {"notes": ["The conductivity would be 3% higher without four-phonon scattering, and 1% lower in the relaxation-time approximation.", "Our own correction for the longest sound waves, which phono3py's mesh samples poorly, gives 10% of the conductivity.", "By the fitted force constants, the lowest optical mode at Γ is 89 cm⁻¹, with 52% of its kinetic energy on Pt, 31% on Te and 17% on Ge; and the lowest mode of the waves that double the cell, at X, is 60 cm⁻¹, moving the atoms mostly across the wavevector, with 49% of its kinetic energy on Pt, 32% on Te and 19% on Ge. A mode can be low because its atoms are heavy, so these shares needn't show which atom is held most loosely.", "A separate calculation of its harmonic spectrum, by frozen waves, found no imaginary mode at its own wavevectors.", "The remaining notes are on the crystal's structure and ground state.", "The crystal lies 29 meV per atom above another structure of this formula, one built by analogy with a form of PtSiTe, in space group Pbca.", "Without spin–orbit coupling, a narrow gap in r²SCAN of a compound of Sb, Te, Hg or Tl can be too wide as well as too narrow."]}, "run_times": {"this_property": ["Drawing of randomly displaced supercells: 2 s on 4 vCPUs (AMD EPYC).", "r²SCAN single point, 28 runs: from 51 s (36 atoms, 3×3×3 k-mesh) to 8.2 min (60 atoms, 18 k-points) on 4 vCPUs, summing to 62 min.", "r²SCAN single point, 12 runs: from 4 s (48 atoms, 24 k-points) to 6 s (60 atoms, 48 k-points) on one H100 GPU, summing to 49 s.", "r²SCAN single point, 54 runs: from 15 s (60 atoms, 18 k-points) to 2.4 min (60 atoms, 24 k-points) on 16 vCPUs, summing to 42 min.", "r²SCAN DFPT permittivity and Born charges with their ground state (12 atoms, 250 k-points, further k-points of its own for the field's response): 1.7 min on 4 vCPUs (AMD EPYC 9R45).", "phono3py and FourPhonon, phonon Boltzmann transport with three-phonon scattering and randomly sampled four-phonon processes, after a fit of force constants to given forces (12 atoms, 729 three-phonon q-points): 2.2 min on 16 vCPUs (AMD EPYC).", "Together these used 16 vCPU-hours and 49 s of an H100."]}}